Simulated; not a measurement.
{"formula": "MgMoO4", "space_group": "Cmcm", "property": "phonon spectrum", "method": {"name": "harmonic phonons by finite displacements in r²SCAN", "program": "The DFT code for the forces and phonopy 4.13 for the interpolation, with our own scripts for the force constants and sums", "known_error": "In our tests of r²SCAN on insulators without moments, the highest optical frequency at Γ, without any longitudinal shift, was typically 1.3% from the measured one (91 crystals) and the entropy at 298 K 1.2% (62), with nine in ten within about 6 and 4%, but one soft polar mode was 30% too low."}, "notes": ["The force constants are from frozen waves at 10 distinct wavevectors, on a superlattice that is at least 11 Å across.", "The LO–TO splitting is from Born charges and ε∞ found by perturbation theory with r²SCAN.", "The optical frequencies at Γ are without the shift of the longitudinal modes.", "The sums over the modes are given whether or not the crystal survives to each temperature, and leave out anharmonicity and thermal expansion.", "An instability between the calculated wavevectors could be missed, as could a weak one to a uniform strain.", "The Debye temperature is that of a Debye spectrum with the same mean frequency, and can lie far from the usual one, which rests on the sound waves.", "The dispersion's lines are in the reciprocal axes of the conventional cell, and run from Γ up to the wave that doubles the primitive cell. A point with * is interpolated, which is least sure for the lowest branches, and can make a real mode imaginary. At ζ = 0 the longitudinal modes have their shift for that direction.", "Wavevectors q are in the reciprocal axes of the conventional cell. After ≡ comes the shortest equivalent one.", "The remaining notes are on the crystal's structure and ground state.", "In a wide-gap oxide of Ti, V, Nb, Ta, Mo or W, the gap in r²SCAN is typically 0 to 15% below the measured edge of absorption, by our tests."], "caution": "The crystal's structure or ground state is in some doubt; see the notes after the results.", "structure": {"cell": {"a": 5.738, "b": 8.616, "c": 6.351}, "sites": [["Mg", "4a", 0, 0, 0], ["Mo", "4c", 0, 0.3562, 0.25], ["O", "8f", 0, 0.2376, 0.0296], ["O", "8g", 0.2421, 0.9763, 0.25]], "relaxed_in": "r²SCAN", "starting_structure": "a calculated one from the Open Quantum Materials Database"}, "values": {"has_imaginary_modes": false, "highest_frequency_cm-1": 1010, "optical_frequencies_at_gamma_cm-1": [113, 138, 158, 172, 186, 201, 208, 221, 236, 243, 284, 298, 304, 315, 351, 355, 359, 360, 374, 381, 381, 387, 394, 395, 414, 749, 773, 814, 828, 891, 931, 962, 971], "highest_longitudinal_frequency_at_gamma_cm-1": 1010, "frequencies_at_zone_boundary_cm-1": {"q = (1/2, 1/2, 0)": [83, 97, 100, 134, 137, 153, 169, 173, 221, 243, 249, 255, 259, 262, 265, 288, 310, 331, 335, 342, 355, 357, 373, 377, 385, 407, 424, 471, 786, 805, 821, 886, 908, 912, 971, 978], "q = (0, 0, 1/2)": [86, 86, 87, 87, 100, 100, 193, 193, 229, 229, 240, 240, 270, 270, 278, 278, 333, 333, 348, 348, 361, 361, 381, 381, 399, 399, 436, 436, 760, 760, 816, 816, 951, 951, 973, 973], "q = (1, 0, 0) ≡ (0, 1, 0)": [93, 106, 118, 119, 124, 153, 153, 177, 208, 210, 213, 220, 229, 273, 275, 278, 307, 325, 349, 350, 350, 351, 367, 397, 403, 414, 447, 448, 759, 783, 874, 879, 898, 921, 964, 995], "q = (1, 0, 1/2) ≡ (0, 1, 1/2)": [95, 95, 109, 109, 159, 159, 184, 184, 204, 204, 213, 213, 274, 274, 282, 282, 313, 313, 315, 315, 367, 367, 383, 383, 412, 412, 427, 427, 771, 771, 871, 871, 924, 924, 974, 974], "q = (1/2, 1/2, 1/2)": [99, 99, 108, 108, 159, 159, 187, 187, 222, 222, 255, 255, 263, 263, 292, 292, 312, 312, 338, 338, 353, 353, 373, 373, 394, 394, 430, 430, 792, 792, 842, 842, 931, 931, 969, 969]}, "dispersion_cm-1": {"(ζ, 0, 0)": {"ζ = 0": [0, 0, 0, 113, 138, 158, 172, 186, 207, 208, 221, 236, 243, 284, 301, 304, 351, 355, 359, 360, 374, 381, 381, 387, 394, 395, 414, 416, 749, 814, 828, 891, 900, 931, 962, 971], "ζ = 1/2": [87, 94, 104, 142, 146, 151, 160, 174, 220, 230, 238, 255, 261, 276, 277, 290, 317, 325, 328, 339, 356, 357, 371, 387, 398, 421, 422, 427, 785, 814, 820, 896, 905, 914, 964, 977], "ζ = 1": [93, 106, 118, 119, 124, 153, 153, 177, 208, 210, 213, 220, 229, 273, 275, 278, 307, 325, 349, 350, 350, 351, 367, 397, 403, 414, 447, 448, 759, 783, 874, 879, 898, 921, 964, 995]}, "(0, ζ, 0)": {"ζ = 0": [0, 0, 0, 113, 138, 158, 172, 186, 201, 208, 221, 236, 243, 284, 298, 315, 316, 355, 359, 360, 364, 374, 381, 381, 387, 394, 397, 483, 749, 773, 814, 884, 891, 931, 962, 1010], "ζ = 1/2": [58, 65, 96, 113, 134, 165, 173, 183, 190, 194, 215, 221, 264, 272, 291, 293, 309, 337, 352, 356, 360, 366, 375, 381, 383, 403, 432, 468, 754, 778, 844, 884, 895, 926, 963, 1003], "ζ = 1": [93, 106, 118, 119, 124, 153, 153, 177, 208, 210, 213, 220, 229, 273, 275, 278, 307, 325, 349, 350, 350, 351, 367, 397, 403, 414, 447, 448, 759, 783, 874, 879, 898, 921, 964, 995]}, "(0, 0, ζ)": {"ζ = 0": [0, 0, 0, 113, 138, 158, 178, 186, 201, 208, 224, 236, 243, 284, 298, 304, 315, 351, 355, 360, 374, 377, 381, 381, 394, 395, 414, 436, 749, 773, 814, 828, 931, 962, 971, 976], "ζ = 1/4*": [44, 47, 58, 110, 122, 133, 187, 199, 204, 215, 237, 237, 255, 269, 294, 300, 315, 351, 354, 361, 362, 368, 368, 387, 387, 409, 423, 437, 752, 769, 814, 823, 938, 959, 971, 975], "ζ = 1/2": [86, 86, 87, 87, 100, 100, 193, 193, 229, 229, 240, 240, 270, 270, 278, 278, 333, 333, 348, 348, 361, 361, 381, 381, 399, 399, 436, 436, 760, 760, 816, 816, 951, 951, 973, 973]}}, "density_of_states": {"bin_width_cm-1": 100, "percent_of_modes": [5, 17, 22, 26, 8, 0, 0, 5, 6, 11, 0]}, "mean_frequency_cm-1": 405, "mean_frequency_by_element_cm-1": {"Mg": 298, "Mo": 298, "O": 458}, "debye_temperature_of_the_mean_frequency_K": 777, "widest_gap_cm-1": 266, "branch_groups": [{"branches": 28, "range_cm-1": [0, 483], "kinetic_energy_percent": {"O": 61, "Mg": 21, "Mo": 17}}, {"branches": 8, "range_cm-1": [749, 1010], "kinetic_energy_percent": {"O": 85, "Mo": 15}}], "zero_point_energy_meV_per_atom": 75.3, "vibrational_free_energy_meV_per_atom": {"50 K": 75, "100 K": 74, "200 K": 66, "298 K": 50, "600 K": -32, "1000 K": -194}, "vibrational_entropy_J_per_K_mol_atoms": {"50 K": 1.0, "100 K": 4.2, "200 K": 11.8, "298 K": 18.3, "600 K": 32.7, "1000 K": 44.7}, "isochoric_heat_capacity_J_per_K_mol_atoms": {"50 K": 2.4, "100 K": 7.4, "200 K": 14.5, "298 K": 18.1, "600 K": 22.5, "1000 K": 24.0}, "isochoric_specific_heat_at_298_K_J_per_g_K": 0.591, "mean_on_site_force_constant_N_per_m": {"Mg": 141, "Mo": 986, "O": 274}, "rms_displacement_along_one_axis_at_298_K_Å": {"Mg": 0.083, "Mo": 0.072, "O": 0.094}, "rms_displacement_along_one_axis_at_0_K_Å": {"Mg": 0.052, "Mo": 0.034, "O": 0.059}, "rms_displacement_by_axis_at_298_K_Å": {"Mg": {"a": 0.084, "b": 0.085, "c": 0.081}, "Mo": {"a": 0.066, "b": 0.07, "c": 0.08}, "O": {"a": 0.092, "b": 0.093, "c": 0.096}}}, "measured": ["Measured on MgMoO4 (C2/m): heat capacity 110.9 J/(mol K) (296.39 K).", "Measured on MgMoO4 (C2/m): heat capacity 111.17 J/(mol K), or 18.528 J/(K·mol of atoms) (298 K).", "Measured on MgMoO4 (C2/m): heat capacity 26.57 cal/(mol K) (298 K).", "Measured on MgMoO4 (C2/m): standard entropy 118.9 J/(mol K) (298 K).", "Measured on MgMoO4 (C2/m): standard entropy 118.8 J/(mol K) (298 K)."], "ground_state": {"method": "r²SCAN", "program": "dft", "energy_above_hull_meV_per_atom": 8, "magnetic_order": "none"}, "notes_on_the_results": {"notes": ["The zone's boundary is listed only where a wave doubles the cell. The softest mode there has 53% of its kinetic energy on Mo, 34% on O and 14% on Mg, and moves the atoms mostly along b. O moves furthest.", "The remaining notes are on the crystal's structure and ground state.", "The crystal lies 8 meV per atom above another structure of this formula, a measured one (COD 2300504) in space group C2/m."]}, "run_times": {"this_property": ["r²SCAN single point, 55 runs: from 13 s (12 atoms, 64 k-points) to 44 s (24 atoms, 32 k-points) on 4 vCPUs (AMD EPYC), summing to 27 min.", "r²SCAN single point, 24 runs (48 atoms, 16 k-points): 22 to 32 s each on 16 vCPUs (AMD EPYC), summing to 10 min.", "r²SCAN DFPT permittivity and Born charges with their ground state (12 atoms, 60 k-points, further k-points of its own for the field's response): 10 s on 16 vCPUs (AMD EPYC).", "phonopy, phonon spectrum and thermal properties from given force constants (12 atoms): 7 s on 4 vCPUs (Intel Xeon).", "phonopy, phonon density of states from given force constants (12 atoms): 4 s on 4 vCPUs (Intel Xeon).", "phonopy, phonon dispersion from given force constants (12 atoms): 2 s on 4 vCPUs (Intel Xeon).", "Together these used 4.6 vCPU-hours."]}}